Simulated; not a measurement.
{"reaction": "ZnMe(iBu) → ZnHMe + Me2C=CH2", "what": "β-Hydride elimination from iBu in isobutyl(methyl)zinc, in the gas", "ligands": {"Me": "methyl", "iBu": "isobutyl"}, "about": "Each species is calculated as one uncharged molecule in vacuum, in its lowest form found, whatever its form in a real solid, liquid or vapour. Molecules are chosen to fill series, and some have never been made.", "series": ["β-Hydride elimination from X in ZnMeX, in the gas", "β-Hydride elimination from iBu in Zn(iBu)Z, in the gas"], "method": {"program": "The DFT code, in Gaussian basis sets, with all electrons and scalar relativity (X2C).", "structures": "Shapes, conformers and spins were searched with the learned potential OrbMol-v2. The lowest few of each spin were then relaxed in PBE0-D3(BJ), which also gave the harmonic vibrations. That used x2c-TZVPPall on C and H, and the energies' basis on other atoms.", "energies": "Single points on those structures, each with a search for lower electronic states, in x2c-TZVPPall (quadruple zeta from K on) with added diffuse functions, and with no counterpoise correction. Open shells are unrestricted, and so is a singlet where that lowers it. Each species has the spin that is lowest in ωB97M-V, which is the main method. ωB97M(2) is a double hybrid.", "CCSD(T)": "On restricted Hartree–Fock orbitals, in x2c-TZVPPall, plus MP2's change on going to x2c-QZVPPall with added diffuse functions. Hf to Hg instead have cc-pwCVTZ-PP and cc-pwCVQZ-PP, with core potentials. The valence is correlated, with any shells just under it, and the rest is frozen. It isn't extrapolated to a complete basis.", "thermal_terms": "An ideal gas at 1 bar, of rigid rotors with PBE0-D3(BJ)'s unscaled harmonic vibrations. The entropy of modes under about 100 cm⁻¹ is damped by Grimme's formula. Only one conformer counts, so entropies and free energies of floppy molecules are rough. All the methods share these terms, and the spin–orbit shift.", "charges_and_bond_orders": "Intrinsic charges and spin populations come from the DFT code's own form of intrinsic atomic orbitals, and bond orders are Wiberg–Mayer indices in similar orbitals.", "spin_orbit_coupling": "Only degenerate radicals' first-order lowering is counted, from their PBE0 orbitals, or for a free atom from the DFT code's built-in PBE atom."}, "check_against_measurements": "This kind of step is unchecked, as the check had no such case. On 16 measured enthalpies of reductive elimination (of H2, CH4, SiH4 or a halogen, mostly from groups 13 and 14), ωB97M-V is off by a mean of 11 kJ/mol (3.7%), and passes the marks that were set beforehand.", "check_of_the_search": "Of 139 random reactions that were searched again, with 2.5 times the effort and other random starts, 0 of 263 species and 2 of 32 saddles came out over 4 kJ/mol lower. The largest fall in a barrier was 41 kJ/mol (13%). The reaction enthalpies moved by a mean of 0.1 kJ/mol (0.04%). That leaves out 1 whose repeat hadn't ended.", "products_less_reactants": {"enthalpy_at_298_K_kJ_per_mol": {"ωB97M-V": 85.2, "PBE0-D3(BJ)": 95.6, "r²SCAN-D4": 88.7, "ωB97M(2)": 92.2, "CCSD(T)": 97.4}, "agreement": "The 5 values agree on its sign. They span 12 kJ/mol, or 14% of ωB97M-V's.", "its_parts_kJ_per_mol": {"ωB97M-V electronic energy": 101.7, "spin–orbit shift": 0.0, "PBE0-D3(BJ) zero-point energy": -17.5, "heating to 298 K": 0.9}, "PBE0-D3(BJ)_entropy_at_298_K_J_per_mol_K": 142, "ωB97M-V_Gibbs_energy_at_1_bar_kJ_per_mol": {"298 K": 43, "500 K": 11, "700 K": -20}, "D3(BJ)_dispersion's_part_of_PBE0's_value_kJ_per_mol": 10.1}, "barrier": {"path": "One step, in the reactant's spin, in which a hydrogen moves from the ligand's β carbon to the centre, through a four-membered ring. No other mechanism was searched, and one may be faster.", "search": "It's the lowest found in 16 tries with the learned potential OrbMol-v2, refined in PBE0-D3(BJ). It was followed downhill to both sides in PBE0-D3(BJ) too.", "check_against_measurements": "This reaction counts as unchecked, as the check had too few cases like it. A check on 9 measured activation energies (of β-hydride elimination from alkyls of B, Al and Ga, and of the decay of SiH4, Si2H6 and GeH4) missed its marks, as only 5 gave a saddle in PBE0. With ωB97M-V added for such saddles, 9 of the same cases give one, and ωB97M-V is off by a mean of 10 kJ/mol (6.3%), and most on Si2H6, whose saddle lies under its products. Its changes between like molecules are 83% off, and too few are clear for a verdict.", "from_the_separate_reactants_to_the_saddle_without_tunnelling": {"enthalpy_at_298_K_kJ_per_mol": {"ωB97M-V": 177.0, "PBE0-D3(BJ)": 172.5, "r²SCAN-D4": 158.6, "ωB97M(2)": 178.1, "CCSD(T)": 175.7}, "agreement": "The 5 values agree on its sign. They span 19 kJ/mol, or 11% of ωB97M-V's.", "its_parts_kJ_per_mol": {"ωB97M-V electronic energy": 192.5, "spin–orbit shift": 0.0, "PBE0-D3(BJ) zero-point energy": -14.7, "heating to 298 K": -0.8}, "PBE0-D3(BJ)_entropy_at_298_K_J_per_mol_K": -10, "ωB97M-V_Gibbs_energy_at_1_bar_kJ_per_mol": {"298 K": 180, "500 K": 181, "700 K": 182}, "D3(BJ)_dispersion's_part_of_PBE0's_value_kJ_per_mol": -0.9}, "saddle_in_PBE0-D3(BJ)": {"imaginary_wavenumber_cm⁻¹": 726, "breaking": [{"bond": "C–H", "length_Å": 1.676, "order": 0.38}, {"bond": "Zn–C", "length_Å": 2.087, "order": 0.2}], "forming": [{"bond": "Zn–H", "length_Å": 1.664, "order": 0.16}], "moving_hydrogen's_intrinsic_charge_e": -0.41, "centre's_intrinsic_charge_e": 1.32, "atoms_Å": "Zn 0.000 0.000 0.000; C -1.610 1.070 -0.014; H -2.356 0.606 0.635; H -2.030 1.153 -1.016; H -1.407 2.070 0.372; C 1.656 -2.695 0.248; C 1.854 -1.211 0.104; C 2.953 -0.805 -0.839; C 1.626 -0.397 1.247; H 2.527 -3.099 0.775; H 1.569 -3.189 -0.719; H 0.772 -2.927 0.842; H 0.671 -1.077 -1.076; H 2.864 -1.302 -1.805; H 2.969 0.273 -0.999; H 3.908 -1.088 -0.382; H 2.216 0.505 1.369; H 1.275 -0.867 2.158"}}, "rates": {"method": "Transition-state theory for this one path, with no tunnelling or recrossing. It's capped where the step or its reverse would outrun the collisions of hard spheres 5 Å across. It's the forward rate alone, in the high-pressure limit, so a small molecule at a reactor's pressure can be far slower, and a surface far faster. The rates aren't checked against measurements, and an error of 10 kJ/mol changes one 8-fold at 300 °C. The methods share their entropies, whose error can be tenfold too, and isn't in the spread.", "200 °C": {"log10_of_the_rate_per_s": {"ωB97M-V": -7.0, "PBE0-D3(BJ)": -6.5, "r²SCAN-D4": -4.9, "ωB97M(2)": -7.1, "CCSD(T)": -6.8}, "spread_across_methods_in_powers_of_ten": 2.1, "in_ωB97M-V": {"set_by": "the saddle", "ΔH_kJ_per_mol": 177, "log10_of_the_prefactor_of_exp(−ΔH/RT)_per_s": 12.6}}, "300 °C": {"log10_of_the_rate_per_s": {"ωB97M-V": -3.4, "PBE0-D3(BJ)": -3.0, "r²SCAN-D4": -1.8, "ωB97M(2)": -3.5, "CCSD(T)": -3.3}, "spread_across_methods_in_powers_of_ten": 1.8, "in_ωB97M-V": {"set_by": "the saddle", "ΔH_kJ_per_mol": 177, "log10_of_the_prefactor_of_exp(−ΔH/RT)_per_s": 12.7}}, "400 °C": {"log10_of_the_rate_per_s": {"ωB97M-V": -0.9, "PBE0-D3(BJ)": -0.6, "r²SCAN-D4": 0.5, "ωB97M(2)": -1.0, "CCSD(T)": -0.8}, "spread_across_methods_in_powers_of_ten": 1.5, "in_ωB97M-V": {"set_by": "the saddle", "ΔH_kJ_per_mol": 177, "log10_of_the_prefactor_of_exp(−ΔH/RT)_per_s": 12.8}}}, "species": [{"species": "ZnMe(iBu)", "name": "isobutyl(methyl)zinc", "formula": "C5H12Zn", "spin": "singlet", "starts_relaxed": {"by the learned potential": 32, "by DFT, until clearly higher": 2}, "in_PBE0-D3(BJ)": {"bonds_to_the_centre": [{"ligand": "Me", "count": 1, "distances_Å": {"Zn–C": 1.929}, "bond_order": 0.55, "relaxed_force_constant_N_per_m": 227, "ligand's_intrinsic_charge_e": -0.59}, {"ligand": "iBu", "count": 1, "distances_Å": {"Zn–C": 1.944}, "bond_order": 0.54, "relaxed_force_constant_N_per_m": 213, "ligand's_intrinsic_charge_e": -0.56}], "angles_degrees": {"C–Zn–C": [179]}, "centre's_charge_e": {"intrinsic": 1.15, "Bader": 0.81}, "dipole_moment_D": 0.41, "highest_filled_level_eV": -6.8, "orbital_gap_eV": 6.51, "zero_point_energy_kJ_per_mol": 409.5, "entropy_at_298_K_J_per_mol_K": 401, "strongest_harmonic_infrared_bands_[cm⁻¹,km/mol]": [[608, 32], [715, 38], [3021, 91], [3092, 103], [3117, 84]], "atoms_Å": "Zn 0.000 0.000 0.000; C -0.326 0.090 1.899; H -1.204 0.702 2.123; H 0.526 0.526 2.427; H -0.500 -0.905 2.315; C -0.255 -2.510 -2.185; C 0.791 -1.434 -2.429; C 2.123 -1.833 -1.811; C 0.323 -0.073 -1.916; H -0.414 -2.660 -1.111; H 0.049 -3.471 -2.607; H -1.217 -2.238 -2.626; H 0.943 -1.365 -3.515; H 2.491 -2.776 -2.222; H 2.885 -1.070 -1.982; H 2.023 -1.965 -0.727; H -0.600 0.222 -2.429; H 1.064 0.695 -2.167"}}, {"species": "ZnHMe", "name": "hydrido(methyl)zinc", "formula": "CH4Zn", "spin": "singlet", "starts_relaxed": {"by the learned potential": 24, "by DFT, until clearly higher": 3}, "in_PBE0-D3(BJ)": {"bonds_to_the_centre": [{"ligand": "H", "count": 1, "distances_Å": {"Zn–H": 1.526}, "bond_order": 0.55, "relaxed_force_constant_N_per_m": 220, "ligand's_intrinsic_charge_e": -0.51}, {"ligand": "Me", "count": 1, "distances_Å": {"Zn–C": 1.926}, "bond_order": 0.51, "relaxed_force_constant_N_per_m": 231, "ligand's_intrinsic_charge_e": -0.58}], "angles_degrees": {"C–Zn–H": [180]}, "centre's_charge_e": {"intrinsic": 1.1, "Bader": 0.77}, "dipole_moment_D": 0.49, "highest_filled_level_eV": -7.56, "orbital_gap_eV": 7.21, "zero_point_energy_kJ_per_mol": 108.8, "entropy_at_298_K_J_per_mol_K": 253, "strongest_harmonic_infrared_bands_[cm⁻¹,km/mol]": [[438, 75], [574, 15], [706, 131], [1940, 223], [3123, 22]], "atoms_Å": "Zn 0.000 0.000 0.000; H -0.489 -0.570 1.329; C 0.618 0.719 -1.676; H -0.087 0.501 -2.482; H 1.585 0.294 -1.955; H 0.734 1.804 -1.620"}}, {"species": "Me2C=CH2", "name": "isobutene", "formula": "C4H8", "smiles": "C=C(C)C", "spin": "singlet"}], "run_times": ["search over shapes, conformers and spins, with the learned potential OrbMol-v2, 3 runs (6 to 18 atoms): 18 to 70 s each on 4 vCPUs (AMD EPYC, Intel Xeon).", "PBE0-D3(BJ) relaxations and vibrations, in the DFT code (18 atoms): 163 s on 8 vCPUs (AMD EPYC).", "single points in four functionals, with PBE0's charges and bond orders, in the DFT code, 2 runs (18 atoms): 93 to 101 s each on 8 vCPUs (AMD EPYC).", "PBE0-D3(BJ) relaxations and vibrations, in the DFT code, 2 runs (6 to 12 atoms): 16 to 71 s each on 4 vCPUs (AMD EPYC).", "single points in four functionals, with PBE0's charges and bond orders, in the DFT code, 2 runs (6 to 12 atoms): 38 to 53 s each on 4 vCPUs (AMD EPYC).", "CCSD(T) in a triple-zeta basis, and MP2 in a quadruple-zeta one, in the DFT code, 2 runs (18 atoms): 267 to 341 s each on 16 vCPUs (AMD EPYC, Intel Xeon).", "CCSD(T) in a triple-zeta basis, and MP2 in a quadruple-zeta one, in the DFT code, 2 runs (6 to 12 atoms): 12 to 16 s each on 8 vCPUs (AMD EPYC).", "search for the saddle point, with the learned potential OrbMol-v2 (18 atoms): 300 s on 4 vCPUs (AMD EPYC).", "PBE0-D3(BJ) saddle search and vibrations, in the DFT code (18 atoms): 274 s on 8 vCPUs (AMD EPYC)."]}